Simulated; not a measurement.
{"fragment": "OCHNCHO", "formula": "C2H2NO2", "face": "Cu(111)", "about": "Part of a network of reactions for the thermal atomic layer deposition of Cu on itself. The slab was cut from the crystal at rev-vdW-DF2's lattice (a = 3.608 Å), and is 6.2 Å thick, with its lowest 50% of atoms held. In rev-vdW-DF2's tests of this slab with Cl, CO and an adatom, a finer k-mesh than the energies' moved an energy of adsorption by up to 0.02 eV (1.4%), a wider cell (where the site was the same) by 0.03 eV (2.2%), and more held layers by 0.04 eV (3.0%), where the percentages are of those energies' mean size.", "method": "Plane-wave PAW DFT. rev-vdW-DF2 made the structures and vibrations, from starts that learned potentials proposed, and r²SCAN+rVV10, optB88-vdW and RPBE are single points on those structures. optB88-vdW is close kin to rev-vdW-DF2, so their agreement shows little, and RPBE has no dispersion, so it binds large fragments too weakly. A star marks what is adsorbed. Each fragment is alone in its cell on a clean face, where a film that grows is crowded and rough. Energies are electronic, with no zero-point energy unless they say so. The slab is Cu64, with its lowest 32 atoms held, in a cell of 0.90 nm² by 22.5 Å, with a dipole correction. Its k-mesh is 2×2 shifted for structures and 4×4 shifted for energies, which are extrapolated from a Gaussian smearing of 0.2 eV. Each energy had a search for lower electronic states. rev-vdW-DF2's also tested for a magnet, and the other methods have spin only where it found one. Free molecules and solids were relaxed in rev-vdW-DF2 too, in cells and meshes of their own, and each method has one cutoff for them and the slab. Atoms count as bonded within 1.22 times the sum of their covalent radii plus 0.1 Å, and hollows of different stacking aren't told apart. Wavenumbers are with the slab held still, so by the reduced mass the stretch of a bond to one of its atoms is too low, by up to about half where that atom is much the lighter.", "search": "The learned potential PET-MAD relaxed 112 starts, which were made by docking it at random sites. It then tried 96 changes to the lowest. Another learned potential relaxed 144 more starts. DFT relaxed 2 of the proposed structures.", "known_errors": ["Against 9 binding energies of H, O and small molecules on Ru, Rh and Ir, derived from measurements, the mean absolute error was 0.33 eV (29% of the mean size) in rev-vdW-DF2, 0.49 (43%) in r²SCAN+rVV10, 0.33 (29%) in optB88-vdW and 0.29 (25%) in RPBE. In rev-vdW-DF2, all of them were too strong. RPBE's error is mostly that of NH₃ and two alkanes, which it binds too weakly or not at all. In rev-vdW-DF2, 7 differences between them of over 0.2 eV (0.61 on average) were 25% off, and 100% had the right sign. So rev-vdW-DF2 missed our pass mark (0.2 eV and 25%, with differences under 50% off and 85% right in sign). Trends between faces are barely tested. No measured case had a halogen, a precursor or a large ligand, or was on Mo or a compound.", "A random 75 early fragments were searched again, about three times as hard and from another seed. In rev-vdW-DF2 that found a state over 0.1 eV lower (3% of a mean formation energy) in 6 of them, by at most 0.8 eV. The larger ones among them had had about 50 to 65 starts on PET-MAD, where later ones have 112."], "formation_energy_eV": {"reaction": "2 H2O(g) + 2 CH4(g) + NH3(g) → OCHNCHO* + 6.5 H2(g)", "rev-vdW-DF2": 3.13, "r²SCAN+rVV10": 3.33, "optB88-vdW": 2.9, "RPBE": 4.52, "range": "1.62 eV, 47% of their mean size (0.43 eV without RPBE)", "signs": "agree"}, "in_rev-vdW-DF2": {"bonded": "O to 1 Cu (×2); N to 1 Cu", "bonds_to_the_slab_Å": {"O1–Cu(s)": [2.1], "N4–Cu(s)": [1.99], "O7–Cu(s)": [2.1]}, "own_bonds_Å": {"O1–C2": 1.24, "C2–H3": 1.11, "C2–N4": 1.35, "N4–C5": 1.35, "C5–H6": 1.11, "C5–O7": 1.24}, "bader_charge_e": -0.62, "bader_charges_e": {"O1": -1.12, "C2": 1.34, "H3": 0.05, "N4": -1.17, "C5": 1.34, "H6": 0.05, "O7": -1.12}, "work_function_eV": {"clean": 5.02, "with_it": 4.12}, "d_band_centre_of_the_bonded_atoms_when_clean_eV": -2.44, "largest_move_of_a_slab_atom_Å": 0.12, "wavenumbers_cm-1": "62 80 102 195 210 229 285 335 380 563 731 944 967 1229 1257 1361 1368 1518 1625 2891 2905", "poses_and_their_eV_above_it_on_the_structures_mesh": [["O to 1 Cu (×2); N to 1 Cu", 0.0], ["O to 1 Cu (×2); N to 1 Cu", 0.14]], "structure_Å": "O1 0.00 0.00 2.20; C2 -0.57 -0.97 2.73; H3 -0.61 -1.02 3.84; N4 -1.14 -1.98 2.04; C5 -1.73 -2.98 2.73; H6 -1.71 -2.92 3.84; O7 -2.29 -3.96 2.20; Cu(s) 0.16 0.23 0.12; Cu(s) -1.12 -1.99 0.05; Cu(s) -2.41 -4.22 0.12"}, "run_times": ["a search for a fragment's poses with the learned potential PET-MAD (71 atoms): 1,017 s on 16 vCPUs (Intel Xeon).", "relaxations with a learned potential, and not DFT (71 atoms): 45 s on one shared H100.", "rev-vdW-DF2 relaxation of a slab, 3 runs (64 to 71 atoms): 33 to 121 s each on 16 vCPUs (AMD EPYC).", "rev-vdW-DF2 single point on a slab, with a search for lower electronic states, 3 runs (64 to 71 atoms): 61 to 703 s each on 16 vCPUs (AMD EPYC, Intel Xeon).", "r²SCAN+rVV10 single point on a slab, with a search for lower electronic states, 2 runs (64 to 71 atoms): 156 to 394 s each on 16 vCPUs (AMD EPYC, Intel Xeon).", "optB88-vdW single point on a slab, with a search for lower electronic states, 2 runs (64 to 71 atoms): 51 to 230 s each on 16 vCPUs (AMD EPYC, Intel Xeon).", "RPBE single point on a slab, with a search for lower electronic states, 2 runs (64 to 71 atoms): 42 to 53 s each on 16 vCPUs (AMD EPYC).", "rev-vdW-DF2 force constants of an adsorbate by finite differences in the DFT code, 2 runs (71 atoms): 363 to 440 s each on 16 vCPUs (AMD EPYC, Intel Xeon)."]}